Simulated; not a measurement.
{"material": "amorphous SiO₂/largely crystalline HfO₂ with an oxide layer of Ge, at 10.9×10¹⁴ cations/cm²", "family": "thinner and thicker dipole layers between amorphous silica and largely crystalline hafnia", "design": {"dopant": "Ge", "codopant": null, "share": 50, "cations": 12}, "added_cations_1e14_per_cm2": {"Ge": 10.88}, "method": "Learned potentials made this structure. NEP89 quenched the two films, and PET-MAD relaxed them, and then, with every mass set to 25 u, melted the middle of the stack at 5000 K, held it at 3200 K for 4.5 ps, cooled it to 1400 K in 9 ps and then to 100 K, and relaxed it. r²SCAN at 500 eV (PAW, Γ point, dipole correction) then relaxed it for up to 12 steps, towards 0.12 eV/Å. Atoms tagged 0 stayed where the potentials put them, and those tagged 2 moved as one body. The undoped stacks' and crystalline oxides' values were calculated beforehand in the DFT code, with the same PAW files. A threshold shift is the vacuum step of a blank, which is the same stack with a layer of HfO₂, less this stack's. The blank's layer has as many cations as this one. What HSE06 adds to the blank is taken from a blank with eight. No cell was tested for whether bonds still join the silica to the hafnia.", "check_against_measurements": "At this dose the method failed its check. With La, Al and Y, mean shifts from the blank were 0.37 V off, where predicting no shift gives 0.29, though the three came out in the measured order. From the stack with no layer, which wasn't the check's zero, they were 0.20 V off. The measured values were interpolated or scaled from other doses, and the other elements and quantities are unchecked at this one. No measured shift was compared for Ge.", "limits": "There is no silicon channel, gate metal or fixed charge, and the layer was put at the interface by hand. The potentials have no explicit long-range electrostatics. PET-MAD's energies favour large dipoles more than r²SCAN's do, so it probably exaggerates differences between layers. The slab's free faces can set its gap. The melt's height is fixed by an assumed volume for each oxide, which the added thickness mostly repeats.", "note": "This is one small glass. Its step scatters from glass to glass by 0.6 to 1.2 V, depending on the layer, so only the mean of many is a prediction. A state's shares are as the DFT code divides it among the atoms, and another division would give other shares.", "zero_of_the_shifts": "The blank only adds HfO₂ to HfO₂, which should shift nothing, yet its vacuum step lies 0.41 ± 0.05 V from that of the stack with no layer, for an unknown cause. So the zero of these shifts is unsure by about that much, and those from the blank were mostly more negative than the measured ones. This layer's mean shift is negative from the blank and positive from the stack with no layer, so the calculation doesn't show which way it moves a threshold.", "threshold_shift_of_all_cells_V": {"mean": -0.323, "standard_error": 0.074, "cells": 127, "mean_from_the_stack_with_no_layer": 0.088}, "r2SCAN": {"vacuum_step_hafnia_less_silica_eV": -1.588, "slab_gap_eV": 3.768, "highest_filled_state_shares": {"O": 0.96, "Si": 0.0, "Hf": 0.04, "Ge": 0.0}, "lowest_empty_state_shares": {"O": 0.59, "Si": 0.01, "Hf": 0.05, "Ge": 0.34}, "threshold_shift_V": -0.302, "largest_force_left_eV_per_angstrom": 0.104, "dopants": {"Ge": {"effective_coordination_number": 4.19, "oxygen_bond_angstrom": 1.776, "share_of_its_oxygens_on_Si": 0.22, "share_of_its_oxygens_on_Hf": 0.44}}, "Si_O_Si_bridges": 44, "oxygens_on_one_Si": 8, "O_O_bonds": 0}, "structure_from_the_learned_potentials": {"cell_angstrom": [10.5, 10.5, 30.0], "elements": "O Si O O O O O O Si Si O O O Si O O O Si O O Si O O O Si Si O Si Si Si Si O O O O O O Si Si O Si O Si O O O O O Si Si O O O Si O O O Si O O Si O Si O O Si Si O O O O O Hf O O O Hf O O O O O O O O O Hf O Hf O O O O O O O Hf O O O O O Hf O Hf O O O Hf O Hf Hf Hf O O O Hf O Hf Hf O O O Hf Hf O Hf O Hf O O Hf O O O Hf O Hf Hf Hf O Hf O O O O O Ge O Ge O O Ge O Ge O Ge O O Ge Ge O O O O O Ge O O Ge O O Ge O O O Ge O Ge O", "tags": "110000110001111101010001101100011000100010010101110001001001010101101000212111222211222212122122111221111212222212121111211221222122111112122111111111111111111111111111111111111111", "positions_angstrom": [[1.123, 4.297, 12.139], [0.742, 1.227, 9.087], [7.84, 9.416, 5.492], [8.157, 5.403, 7.281], [1.144, 0.239, 5.738], [3.814, 4.537, 5.479], [6.048, 8.626, 10.168], [6.53, 0.727, 9.606], [5.002, 1.686, 6.014], [2.759, 5.348, 6.441], [5.724, 2.92, 5.268], [6.345, 4.415, 13.007], [4.077, 9.94, 8.998], [2.993, 9.912, 10.192], [8.61, 5.46, 12.164], [8.029, 6.952, 10.134], [7.448, 3.324, 8.789], [9.202, 5.996, 10.749], [1.737, 1.59, 7.86], [3.904, 0.211, 11.305], [8.158, 5.497, 5.653], [0.932, 2.723, 5.54], [3.029, 6.828, 5.86], [9.373, 4.833, 9.657], [0.864, 8.083, 10.914], [9.995, 9.21, 8.544], [10.151, 8.805, 10.09], [1.188, 2.775, 11.521], [6.322, 9.556, 6.058], [4.019, 7.942, 6.476], [8.679, 4.283, 8.331], [5.519, 5.964, 9.762], [2.381, 8.388, 10.35], [1.177, 5.092, 6.34], [6.14, 9.698, 7.675], [0.122, 8.522, 5.495], [0.196, 1.863, 12.446], [4.744, 5.787, 8.338], [5.435, 4.437, 5.722], [9.903, 0.354, 8.593], [7.242, 5.751, 13.024], [5.652, 0.36, 5.397], [0.051, 3.935, 6.118], [5.217, 1.916, 12.664], [9.838, 3.474, 7.513], [4.995, 2.61, 10.099], [8.956, 8.503, 7.531], [1.644, 0.273, 10.035], [9.625, 2.178, 13.634], [6.167, 2.219, 8.988], [4.578, 7.365, 7.912], [5.369, 8.294, 5.644], [9.338, 4.465, 5.164], [6.455, 7.107, 10.537], [8.583, 6.984, 5.253], [2.973, 9.179, 6.385], [0.57, 2.558, 10.018], [1.333, 9.26, 6.342], [5.412, 1.902, 7.559], [2.783, 2.49, 11.569], [9.041, 8.372, 5.909], [9.648, 8.903, 14.134], [1.845, 1.586, 6.241], [0.21, 6.593, 10.933], [5.596, 4.886, 7.285], [4.251, 1.823, 11.374], [5.703, 9.867, 9.184], [3.397, 1.702, 5.831], [3.292, 6.257, 17.291], [3.217, 5.222, 8.024], [0.969, 8.95, 7.899], [6.674, 5.241, 5.024], [6.458, 7.773, 24.55], [8.06, 2.163, 13.177], [10.414, 6.035, 24.923], [1.285, 5.834, 20.934], [7.88, 9.703, 19.823], [7.303, 10.02, 17.932], [2.356, 9.531, 24.97], [5.161, 9.522, 24.92], [2.675, 4.275, 23.146], [10.455, 4.286, 22.96], [1.538, 8.724, 17.626], [6.942, 1.082, 20.123], [2.357, 6.025, 24.964], [7.931, 0.776, 23.159], [6.457, 0.774, 24.546], [7.603, 9.527, 24.976], [0.158, 4.175, 20.804], [10.462, 0.778, 22.963], [0.606, 6.25, 17.167], [10.407, 2.538, 24.914], [2.681, 0.776, 23.155], [1.278, 9.721, 20.682], [5.212, 7.768, 22.962], [7.933, 7.78, 23.166], [2.665, 9.567, 19.118], [3.54, 2.649, 16.916], [6.424, 9.442, 21.149], [5.204, 4.272, 22.954], [2.351, 2.53, 24.965], [3.928, 9.47, 21.285], [5.092, 0.656, 20.852], [9.05, 7.715, 16.456], [2.52, 2.54, 18.605], [10.463, 7.792, 22.97], [0.689, 2.781, 17.264], [7.927, 4.282, 23.153], [3.795, 6.025, 23.437], [7.598, 2.527, 24.965], [9.045, 6.03, 23.45], [1.207, 4.279, 24.543], [2.858, 5.849, 19.342], [5.21, 0.769, 22.959], [9.313, 9.513, 21.309], [5.16, 6.018, 24.915], [5.265, 7.778, 20.817], [9.356, 4.308, 19.075], [0.461, 7.755, 20.891], [7.845, 5.908, 19.817], [5.156, 2.526, 24.912], [2.259, 7.704, 19.864], [1.334, 2.509, 20.557], [1.213, 7.78, 24.553], [1.208, 0.779, 24.548], [3.94, 6.043, 21.314], [3.796, 9.526, 23.442], [7.603, 6.024, 24.974], [9.041, 2.531, 23.44], [5.002, 6.217, 19.172], [10.413, 9.538, 24.934], [3.791, 2.526, 23.436], [4.539, 2.522, 21.407], [3.71, 3.983, 19.526], [6.533, 6.135, 21.276], [7.78, 2.454, 18.918], [1.842, 7.81, 15.103], [6.453, 4.275, 24.542], [0.152, 0.882, 20.884], [9.049, 9.531, 23.454], [2.682, 7.778, 23.158], [5.194, 4.405, 20.857], [9.947, 10.008, 16.85], [9.292, 6.05, 21.209], [3.695, 0.908, 19.355], [6.038, 2.804, 15.217], [7.399, 10.153, 15.135], [5.15, 2.127, 16.562], [1.995, 4.957, 14.979], [8.184, 6.178, 16.171], [9.88, 1.075, 14.783], [9.763, 7.866, 19.167], [6.445, 2.769, 13.534], [9.385, 0.789, 19.292], [10.252, 1.164, 17.625], [9.15, 4.742, 16.42], [5.699, 7.367, 17.989], [1.329, 0.756, 18.464], [6.393, 6.847, 12.148], [9.122, 10.092, 15.257], [6.359, 9.822, 16.51], [7.064, 6.054, 17.553], [1.116, 8.559, 12.437], [10.041, 3.599, 14.279], [4.602, 8.659, 18.859], [9.342, 2.573, 21.325], [0.542, 7.913, 13.922], [5.823, 8.137, 16.416], [7.515, 6.218, 14.563], [0.702, 4.772, 13.769], [6.971, 4.074, 19.931], [10.39, 6.306, 13.858], [2.08, 6.351, 16.083], [6.999, 7.787, 19.36], [6.133, 2.538, 17.924], [4.989, 0.375, 16.365], [10.444, 4.418, 17.588], [1.374, 4.466, 18.79], [10.437, 8.072, 17.528], [8.771, 2.031, 17.228]]}, "structure_after_r2SCAN": {"cell_angstrom": [10.5, 10.5, 30.0], "elements": "O Si O O O O O O Si Si O O O Si O O O Si O O Si O O O Si Si O Si Si Si Si O O O O O O Si Si O Si O Si O O O O O Si Si O O O Si O O O Si O O Si O Si O O Si Si O O O O O Hf O O O Hf O O O O O O O O O Hf O Hf O O O O O O O Hf O O O O O Hf O Hf O O O Hf O Hf Hf Hf O O O Hf O Hf Hf O O O Hf Hf O Hf O Hf O O Hf O O O Hf O Hf Hf Hf O Hf O O O O O Ge O Ge O O Ge O Ge O Ge O O Ge Ge O O O O O Ge O O Ge O O Ge O O O Ge O Ge O", "tags": "110000110001111101010001101100011000100010010101110001001001010101101000212111222211222212122122111221111212222212121111211221222122111112122111111111111111111111111111111111111111", "positions_angstrom": [[1.023, 4.288, 12.177], [0.731, 1.232, 9.082], [7.84, 9.416, 5.492], [8.157, 5.403, 7.281], [1.144, 0.239, 5.738], [3.814, 4.537, 5.479], [6.006, 8.638, 10.161], [6.509, 0.733, 9.606], [5.002, 1.686, 6.014], [2.759, 5.348, 6.441], [5.724, 2.92, 5.268], [6.231, 4.423, 12.989], [4.05, 9.94, 8.997], [2.964, 9.901, 10.195], [8.497, 5.428, 12.142], [7.991, 6.972, 10.133], [7.448, 3.324, 8.789], [9.142, 6.0, 10.759], [1.737, 1.59, 7.86], [3.852, 0.22, 11.304], [8.158, 5.497, 5.653], [0.932, 2.723, 5.54], [3.029, 6.828, 5.86], [9.36, 4.858, 9.653], [0.817, 8.088, 10.94], [9.995, 9.21, 8.544], [10.125, 8.799, 10.084], [1.099, 2.772, 11.545], [6.322, 9.556, 6.058], [4.019, 7.942, 6.476], [8.679, 4.283, 8.331], [5.505, 5.958, 9.761], [2.344, 8.384, 10.391], [1.177, 5.092, 6.34], [6.14, 9.698, 7.675], [0.122, 8.522, 5.495], [0.08, 1.875, 12.468], [4.744, 5.787, 8.338], [5.435, 4.437, 5.722], [9.903, 0.354, 8.593], [7.127, 5.755, 12.996], [5.652, 0.36, 5.397], [0.051, 3.935, 6.118], [5.098, 1.931, 12.668], [9.838, 3.474, 7.513], [4.952, 2.605, 10.089], [8.956, 8.503, 7.531], [1.623, 0.265, 10.02], [9.465, 2.18, 13.626], [6.15, 2.225, 8.991], [4.578, 7.365, 7.912], [5.369, 8.294, 5.644], [9.338, 4.465, 5.164], [6.415, 7.122, 10.522], [8.583, 6.984, 5.253], [2.973, 9.179, 6.385], [0.514, 2.541, 10.03], [1.333, 9.26, 6.342], [5.412, 1.902, 7.559], [2.699, 2.498, 11.56], [9.041, 8.372, 5.909], [9.48, 8.918, 14.11], [1.845, 1.586, 6.241], [0.143, 6.605, 10.988], [5.596, 4.886, 7.285], [4.171, 1.836, 11.358], [5.678, 9.878, 9.175], [3.397, 1.702, 5.831], [3.033, 6.278, 17.301], [3.217, 5.222, 8.024], [0.969, 8.95, 7.899], [6.674, 5.241, 5.024], [6.126, 7.787, 24.52], [7.898, 2.144, 13.176], [10.083, 6.049, 24.893], [0.963, 5.847, 20.917], [7.557, 9.716, 19.792], [6.98, 10.075, 17.904], [2.025, 9.545, 24.94], [4.83, 9.536, 24.89], [2.343, 4.29, 23.116], [10.124, 4.301, 22.93], [1.259, 8.761, 17.607], [6.62, 1.094, 20.105], [2.025, 6.039, 24.934], [7.599, 0.791, 23.129], [6.125, 0.788, 24.516], [7.271, 9.541, 24.946], [-0.161, 4.195, 20.783], [10.13, 0.792, 22.933], [0.343, 6.291, 17.184], [10.075, 2.552, 24.884], [2.349, 0.79, 23.125], [0.957, 9.736, 20.678], [4.88, 7.782, 22.932], [7.602, 7.795, 23.136], [2.349, 9.582, 19.118], [3.242, 2.624, 16.875], [6.105, 9.45, 21.12], [4.872, 4.287, 22.924], [2.019, 2.544, 24.935], [3.602, 9.487, 21.252], [4.774, 0.673, 20.824], [8.781, 7.744, 16.434], [2.225, 2.552, 18.572], [10.132, 7.806, 22.94], [0.393, 2.792, 17.25], [7.596, 4.296, 23.123], [3.463, 6.039, 23.407], [7.266, 2.541, 24.935], [8.714, 6.045, 23.42], [0.875, 4.293, 24.513], [2.545, 5.868, 19.328], [4.878, 0.783, 22.929], [8.982, 9.539, 21.282], [4.828, 6.032, 24.885], [4.944, 7.794, 20.795], [9.051, 4.342, 19.042], [0.144, 7.774, 20.875], [7.518, 5.92, 19.785], [4.824, 2.54, 24.882], [1.941, 7.718, 19.851], [1.016, 2.532, 20.549], [0.881, 7.795, 24.523], [0.876, 0.794, 24.518], [3.618, 6.051, 21.278], [3.465, 9.54, 23.412], [7.271, 6.038, 24.944], [8.709, 2.545, 23.41], [4.704, 6.236, 19.151], [10.081, 9.553, 24.904], [3.46, 2.541, 23.406], [4.214, 2.533, 21.374], [3.408, 3.998, 19.489], [6.218, 6.15, 21.247], [7.45, 2.458, 18.888], [1.656, 7.829, 15.114], [6.121, 4.289, 24.512], [-0.167, 0.903, 20.852], [8.718, 9.545, 23.424], [2.35, 7.792, 23.128], [4.88, 4.412, 20.826], [9.661, 10.026, 16.843], [8.963, 6.062, 21.183], [3.386, 0.923, 19.323], [5.788, 2.866, 15.205], [7.178, 10.125, 15.09], [4.86, 2.132, 16.502], [1.735, 4.95, 15.045], [7.921, 6.21, 16.159], [9.686, 1.077, 14.783], [9.462, 7.902, 19.148], [6.303, 2.789, 13.551], [9.057, 0.804, 19.264], [9.943, 1.185, 17.608], [8.898, 4.78, 16.378], [5.391, 7.397, 17.969], [1.0, 0.78, 18.492], [6.314, 6.869, 12.124], [8.898, 10.091, 15.222], [6.096, 9.836, 16.447], [6.784, 6.084, 17.522], [1.014, 8.606, 12.455], [9.821, 3.624, 14.25], [4.298, 8.68, 18.839], [9.016, 2.59, 21.287], [0.386, 7.94, 13.911], [5.542, 8.157, 16.393], [7.343, 6.262, 14.523], [0.508, 4.783, 13.774], [6.644, 4.085, 19.883], [10.23, 6.337, 13.819], [1.824, 6.374, 16.098], [6.687, 7.806, 19.323], [5.807, 2.519, 17.893], [4.735, 0.391, 16.224], [10.156, 4.438, 17.566], [1.074, 4.474, 18.773], [10.157, 8.103, 17.516], [8.47, 2.061, 17.208]]}, "run_times": ["melt and quench of 2 cells with the learned potential PET-MAD, 64 runs (180 atoms): 3,212 to 9,440 s each on 4 vCPUs (AMD EPYC, Intel Xeon).", "r²SCAN relaxation, 128 runs (180 atoms): 86 to 940 s each on 16 vCPUs (AMD EPYC, Intel Xeon).", "HSE06 single point, 4 runs (180 atoms): 495 to 1,134 s each on 16 vCPUs (AMD EPYC)."]}